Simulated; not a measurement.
{"formula": "Sr2ZrSnO6", "space_group": "P2_1/c", "property": "lattice thermal conductivity", "of": {"temperature_K": 300}, "method": {"name": "the phonons' Boltzmann equation with three-phonon, four-phonon and isotope scattering, and wave-like tunnelling between branches, on forces from r²SCAN", "program": "The DFT code, phono3py 4.13 and FourPhonon 1.3, with our own scripts for the force constants", "known_error": "In our test of r²SCAN near 300 K on 44 crystals that are bonded in three dimensions, it lay typically 13% above single crystals' measured values and 50% above polycrystals', and one in ten was off by a factor of 2."}, "notes": ["The crystal is taken as perfectly ordered, and any mixing of its elements on one kind of site, as in a solid solution, would usually lower the conductivity, and greatly if their masses differ widely.", "The conductivity is a mean over directions, for the perfect lattice as it is at 0 K, whether or not that survives to this temperature.", "The force constants were fitted to the forces in 70 randomly displaced supercells, with Born charges found by perturbation theory with r²SCAN.", "The strongest bonds set the cubic forces' share, which says little of a loosely held atom.", "The carriers' medians are weighted by the heat that each mode carries, and that of the free path needn't be the product of the other two. These medians follow whichever modes still carry the heat, so more scattering can raise them.", "Branches are counted from the lowest at each wavevector.", "The phonons' mesh has 405 wavevectors, and a listed mode's share of the heat is that of all its equivalent wavevectors together. The modes nearest Γ also stand for the longer waves that the mesh misses, so their shares, and those of the lowest frequencies, depend on the mesh.", "Tunnelling between branches is in the conductivity, and is left out of the shares of the heat and of the medians.", "An element's sites are numbered in the order in which the structure lists them.", "Wavevectors q are in the reciprocal axes of the conventional cell.", "The values leave out spin–orbit coupling.", "The remaining notes are on the crystal's structure and ground state.", "The gap in r²SCAN is typically 20 to 30% too narrow, by our tests."], "values": {"conductivity_W_per_m_K": 4.4, "conductivity_by_axis_W_per_m_K": {"a": 4.1, "b": 4.5, "c": 4.4}, "principal_conductivities_W_per_m_K": [4.1, 4.5, 4.6], "isotopically_pure_conductivity_W_per_m_K": 4.4, "conductivity_in_100_nm_grains_W_per_m_K": 3.1, "conductivity_by_axis_within_one_100_nm_grain_W_per_m_K": {"a": 3.1, "b": 3.1, "c": 3.1}, "frequency_below_which_heat_is_carried_in_100_nm_grains_cm-1": {"50%": 86, "90%": 329}, "percent_of_heat_by_the_lowest_three_branches_in_100_nm_grains": 51, "lattice_thermal_diffusivity_mm2_per_s": 1.8, "isochoric_heat_capacity_MJ_per_m3_K": 2.48, "heat_carriers": {"median_free_path_nm": 33, "median_speed_km_per_s": 3.3, "median_lifetime_ps": 9.0, "percent_of_heat_capacity_that_carries_half_the_heat": 0.45}, "frequency_below_which_heat_is_carried_cm-1": {"50%": 65, "90%": 262}, "percent_of_heat_by_frequency_cm-1": {"0 to 50": 34, "50 to 100": 35, "100 to 150": 7, "150 to 200": 10, "200 to 250": 4, "250 to 300": 2, "300 to 350": 3, "350 to 400": 2, "over 400": 3}, "percent_of_heat_by_branch": {"1": 22, "2": 22, "3": 22, "4": 1, "5": 2, "6": 1, "7 to 60": 30}, "modes_that_carry_the_most_heat": [{"branch": 3, "at": "q = (1/9, 0, 0)", "equivalent_wavevectors": 2, "frequency_cm-1": 54, "speed_km_per_s": 6.5, "lifetime_ps": 24, "percent_of_heat": 3.9}, {"branch": 3, "at": "q = (0, 1/9, 0)", "equivalent_wavevectors": 2, "frequency_cm-1": 43, "speed_km_per_s": 6.4, "lifetime_ps": 29, "percent_of_heat": 3.8}, {"branch": 3, "at": "q = (0, 1/9, 1/5)", "equivalent_wavevectors": 4, "frequency_cm-1": 70, "speed_km_per_s": 6.3, "lifetime_ps": 14, "percent_of_heat": 3.3}, {"branch": 2, "at": "q = (0, 1/9, 0)", "equivalent_wavevectors": 2, "frequency_cm-1": 25, "speed_km_per_s": 3.9, "lifetime_ps": 64, "percent_of_heat": 3.1}, {"branch": 3, "at": "q = (1/9, 0, −1/5)", "equivalent_wavevectors": 2, "frequency_cm-1": 50, "speed_km_per_s": 6.5, "lifetime_ps": 20, "percent_of_heat": 3.0}, {"branch": 1, "at": "q = (0, 0, 1/5)", "equivalent_wavevectors": 2, "frequency_cm-1": 31, "speed_km_per_s": 3.7, "lifetime_ps": 50, "percent_of_heat": 2.6}, {"branch": 3, "at": "q = (0, 0, 1/5)", "equivalent_wavevectors": 2, "frequency_cm-1": 56, "speed_km_per_s": 6.6, "lifetime_ps": 15, "percent_of_heat": 2.5}, {"branch": 1, "at": "q = (1/9, 1/9, 0)", "equivalent_wavevectors": 4, "frequency_cm-1": 36, "speed_km_per_s": 3.4, "lifetime_ps": 35, "percent_of_heat": 2.4}], "heat_capacity_weighted_anharmonic_linewidth_percent_of_frequency": 2.5, "cubic_forces_at_classical_thermal_displacements_percent_of_harmonic": 14, "four_phonon_percent_of_heat_carrying_phonons_scattering": 9, "tunnelling_percent_of_conductivity": 12}, "structure": {"cell": {"a": 5.761, "b": 5.783, "c": 9.977, "beta": 125.22}, "sites": [["Sr", "4e", 0.2561, 0.026, 0.7504], ["Zr", "2a", 0, 0, 0], ["Sn", "2d", 0.5, 0, 0.5], ["O", "4e", 0.1842, 0.014, 0.2517], ["O", "4e", 0.256, 0.7172, 0.0357], ["O", "4e", 0.3188, 0.22, 0.0352]], "relaxed_in": "r²SCAN", "starting_structure": "a calculated one from the Alexandria database"}, "ground_state": {"method": "r²SCAN", "program": "dft", "energy_above_hull_meV_per_atom": 0, "magnetic_order": "none"}, "notes_on_the_results": {"notes": ["The direction of the lowest principal value lies 7° from a.", "The conductivity would be 9% higher without four-phonon scattering, and unchanged in the relaxation-time approximation.", "Our own correction for the longest sound waves, which phono3py's mesh samples poorly, gives 15% of the conductivity.", "The grains' walls are taken to scatter every phonon. The conductivity in grains includes 0.52 W/(m K) of tunnelling, which was calculated again with the walls' scattering added to the modes' widths. The values by axis within one grain include tunnelling.", "Tunnelling isn't calculated again for the mean values without four-phonon scattering and with one isotope of each element, but is held at 0.52 W/(m K).", "By the fitted force constants, the lowest optical mode at Γ is 91 cm⁻¹, moving the atoms mostly along b, with 69% of its kinetic energy on Sr and 31% on O (15% on O2 and 15% on O3); and the lowest mode of the waves that double the cell, at q = (0, 0, 1/2), is 69 cm⁻¹, moving the atoms mostly along b, with 54% of its kinetic energy on Sr, 18% on Sn, 15% on Zr and 14% on O. A mode can be low because its atoms are heavy, so these shares needn't show which atom is held most loosely.", "A separate calculation of its harmonic spectrum, by frozen waves, found no imaginary mode at its own wavevectors."]}, "run_times": {"this_property": ["Drawing of randomly displaced supercells: 3 s on 4 vCPUs (AMD EPYC).", "r²SCAN single point, 74 runs: from 9 s (60 atoms, 6 k-points) to 42 s (100 atoms, 9 k-points) on 16 vCPUs, summing to 21 min.", "r²SCAN DFPT permittivity and Born charges with their ground state (20 atoms, 36 k-points, further k-points of its own for the field's response): 21 s on 16 vCPUs (AMD EPYC).", "phono3py and FourPhonon, phonon Boltzmann transport with three-phonon scattering and randomly sampled four-phonon processes, after a fit of force constants to given forces (20 atoms, 405 three-phonon q-points): 5.5 min on 16 vCPUs (Intel Xeon).", "Together these used 7.2 vCPU-hours."]}}